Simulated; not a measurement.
{"formula": "CrMn2Zn", "space_group": "Fm-3m", "property": "magnetic ground state among collinear orders", "method": {"name": "r²SCAN", "program": "dft", "known_error": "On metals of V to Ni other than oxides and halides in our tests, it told rightly whether a magnet has a net moment or is an antiferromagnet in 82 of 96, made strong magnets' net moments 14% too large on average, and gave moments to 13 of 22 that have no magnetic order. Its competing phases and elements may have used any of our builds. Put on one zero, their energies agreed within 0.13 meV per atom in nine of ten, but about one magnetic run in fifty ended in another state."}, "notes": ["The moments are spins alone, and a site's is that within a sphere whose radius is about 0.4 of its atom's shortest bond.", "The polarisation is averaged over about 0.1 eV.", "Moments that are too large can reverse the polarisation's sign, as they do in iron.", "In our tests r²SCAN made most magnetic metals' net moments too large, a few by over half. A weak moment can be several times too large, and even a large one may not be real.", "r²SCAN's large moments on Mn made several metals' volumes over 5% too large in our tests."], "caution": "Some of these results are doubtful; see the notes after them.", "values": {"magnetic_order": "ferrimagnetic", "kind_of_order_is_decided_in_this_method": true, "net_moment_μB_per_formula_unit": 4.06, "magnetisation_T": 0.83, "site_moments_μB": {"Cr": -3.2, "Mn": 3.72}, "spin_polarisation_at_fermi_level_percent": 2, "list_of_orders": [{"order": "the ground state's order (spins opposed in all of the Cr–Mn pairs at 2.64 Å and none of the Mn–Mn pairs at 3.05 Å)", "energy_meV_per_magnetic_atom": 0}, {"order": "spins opposed in 3/4 of the Cr–Mn pairs at 2.64 Å and half of the Mn–Mn pairs at 3.05 Å", "energy_meV_per_magnetic_atom": 213}, {"order": "spins opposed in half of the Cr–Mn pairs at 2.64 Å and all of the Mn–Mn pairs at 3.05 Å", "energy_meV_per_magnetic_atom": 223}]}, "structure": {"cell": {"a": 6.106}, "sites": [["Cr", "4a", 0, 0, 0], ["Mn", "8c", 0.25, 0.25, 0.25], ["Zn", "4b", 0.5, 0.5, 0.5]], "relaxed_in": "r²SCAN", "starting_structure": "a calculated one from the Alexandria database"}, "ground_state": {"method": "r²SCAN", "program": "dft", "energy_above_hull_meV_per_atom": 0}, "notes_on_the_results": {"notes": ["By their coarse meshes of k-points, the list's energies can be several meV off.", "The crystal's relaxation moved far from the starting structure.", "The crystal's relaxation began in space group I4/mmm with 4 atoms in the primitive cell, and ended within 0.03 Å of the higher symmetry of space group Fm-3m.", "Spins are opposed in all of the Cr–Mn pairs at 2.64 Å and in none of the Mn–Mn pairs at 3.05 Å.", "This is the lowest state found from 12 collinear starts. The list's distances and energies, per Cr or Mn atom, are from rougher runs with fewer k-points, on the structure relaxed from parallel spins. Some spins of a parallel start turned over by themselves, so there is no relaxed parallel state to compare with. The list leaves out further states, from +331 up."]}}